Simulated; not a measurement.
{"formula": "Se2O5", "space_group": "P2_1/c", "property": "relaxed structure and formation energy", "method": {"name": "r²SCAN+rVV10", "program": "dft", "known_error": "On crystals of molecules or chains in our tests, it missed measured formation enthalpies by 0.07 eV per atom and volumes by 3% on average. Its competing phases and elements may have used one too. Put on one zero, their energies agreed within 0.13 meV per atom in nine of ten, but about one magnetic run in fifty ended in another state."}, "notes": ["A learned potential took the relaxation's first steps, and DFT finished it. No distortion of lower symmetry was looked for, except any that an order of spins or orbitals brings, so the crystal may be unstable against one.", "The hull is built from a list of measured and predicted phases of these elements, in the same method. Most of those were relaxed by a learned potential and then loosely by DFT, which in a few left the potential's cell as it was.", "A label such as Se1 counts that element's sites, in the structure's order.", "The formation energy is relative to trigonal Se and O₂ molecules.", "The gap in r²SCAN+rVV10 is typically 20 to 30% too narrow, by our tests."], "caution": "Some of these results are doubtful; see the notes after them.", "structure": {"cell": {"a": 4.494, "b": 6.956, "c": 13.59, "beta": 92.37}, "sites": [["Se", "4e", 0.0015, 0.2033, 0.1291], ["Se", "4e", 0.1483, 0.2483, 0.8618], ["O", "4e", 0.2082, 0.6098, 0.8777], ["O", "4e", 0.2073, 0.154, 0.0384], ["O", "4e", 0.2062, 0.7567, 0.6408], ["O", "4e", 0.2332, 0.5167, 0.3446], ["O", "4e", 0.2476, 0.2103, 0.2294]], "relaxed_in": "r²SCAN+rVV10", "before_relaxation": {"source": "a measured one from the Crystallography Open Database", "space_group": "P2_1/c", "cell": {"a": 4.585, "b": 6.972, "c": 13.89, "beta": 91.98}, "sites": [["Se", "4e", 0.0017, 0.2093, 0.1307], ["Se", "4e", 0.1443, 0.2399, 0.8583], ["O", "4e", 0.2023, 0.6105, 0.8695], ["O", "4e", 0.2043, 0.1583, 0.0409], ["O", "4e", 0.2041, 0.7495, 0.6406], ["O", "4e", 0.2232, 0.5279, 0.3415], ["O", "4e", 0.2404, 0.2166, 0.23]]}}, "values": {"formation_energy_eV_per_atom": -0.575, "energy_above_hull_meV_per_atom": 80, "cohesive_energy_eV_per_atom": 3.38, "band_gap_eV": 3.65, "gap_is_direct": true, "least_direct_gap_eV": 3.65, "density_g_per_cm3": 3.72, "volume_Å3_per_atom": 15.16, "magnetic_order": "none", "dimensions_of_bonding": 1, "is_polar": false, "nearest_neighbours_Å": {"Se–O": 1.59}, "neighbours": {"Se1": "4 O (2 at 1.61 and 2 at 1.72 Å) [SeO₄ tetrahedron, angles 104 to 119°]", "Se2": "3 O (1 at 1.59, 1 at 1.89 and 1 at 1.90 Å) [SeO₃ trigonal pyramid]", "O1, O2 and O3": "1 Se at 1.59 to 1.61 Å", "O4 and O5": "2 Se at 1.72 to 1.90 Å (125 to 126° apart)"}, "lowest_mixture_of_other_formulas": [{"formula": "SeO2", "space_group": "P4_2/mbc", "share_of_atoms": 0.857, "formation_energy_eV_per_atom": -0.753, "structure_is_from": "the Materials Project"}, {"formula": "O2", "space_group": "C2/m", "share_of_atoms": 0.143, "formation_energy_eV_per_atom": -0.068, "structure_is_from": "the Materials Project"}], "energy_above_that_mixture_meV_per_atom": 80}, "measured": ["Measured at an unlisted temperature: a = 4.585 Å, b = 6.972 Å, c = 13.890 Å and β = 91.98° (Žák, Zeitschrift für anorganische und allgemeine Chemie 460, 81, 1980; COD 1523127). The relaxed volume is 4.3% smaller. In the measured cell, the relaxed fractional coordinates put every atom within 0.12 Å of its measured place.", "Measured: formation enthalpy -97.6 kcal/mol, or -0.605 eV/atom (298 K).", "Measured: formation enthalpy -415.33 kJ/mol (298 K).", "Measured: formation enthalpy -97.6 kcal/mol (298 K).", "Measured: volume 15.85 Å³/atom (diffraction)."], "notes_on_the_results": {"notes": ["Through its 4 O, Se1 shares corners with 2 Se (Se–O–Se 125 to 126°). Through its 3 O, Se2 shares corners with 2 Se (Se–O–Se 125 to 126°).", "The strongest bonds, judged by their lengths, form chains, and the shortest contact between those is Se–O at 2.49 Å.", "Learned potentials relaxed some other structures of this formula and put them higher, and DFT didn't calculate them, so one may still be lower.", "No moments survive from a start with parallel spins.", "The band gap is direct, at a point near k = (0.5, 0.41, 0). Here k is in the reciprocal axes of the conventional cell."]}, "run_times": {"relaxation_and_ground_state": ["The learned potential PET-MAD, first guess at the structure, which DFT may not use (28 atoms): 19 s on 4 vCPUs (Intel Xeon).", "r²SCAN+rVV10 single point (28 atoms, 24 k-points, spin-polarised): 21 s on 4 vCPUs (AMD EPYC 9R45).", "r²SCAN+rVV10 relaxation, 2 runs (28 atoms): 3 s (96 k-points, 2 steps) and 5 s (24 k-points, 11 steps) on one H100 GPU.", "r²SCAN+rVV10 single point with band energies, 4 runs (28 atoms, 24 k-points): from 11 s (bands at 26 k-points) to 31 s (bands at 15 k-points) on 4 vCPUs, summing to 82 s.", "Together these used 8.1 vCPU-minutes and 8 s of an H100."]}}